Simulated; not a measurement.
{"film": "amorphous In–Ga–Zn oxide (In:Ga:Zn = 2:1:3)", "defect": "one H in an oxygen vacancy", "series": "Single H atoms in oxygen vacancies in amorphous In–Ga–Zn oxide (In:Ga:Zn = 2:1:3), from site to site", "method": "Plane-wave PAW DFT in our DFT code, at the one k-point (¼, ¼, ¼) and at the film's own fixed lattice. r²SCAN found the structures, with the middle of a smooth cutoff at 330 eV in the searches and then at 540 eV. HSE06, DD-PBE0 and HISS are single points at those structures, at 510 eV. DD-PBE0 has 1/ε∞ = 0.26 of exact exchange, by the film's calculated ε∞, and HISS is a double range-separated hybrid. An even number of electrons was relaxed without spin, and then tested for a lower magnetic state in r²SCAN, but in the hybrids only at saddles with a narrow gap. \"HSE06, relaxed\" is no single point, but has each structure converged again in HSE06. At each charge DFT relaxed starting structures about the site, and for a full shell that stayed there a learned potential proposed more. The lowest form at the site was taken, which needn't be the lowest in the cell. Where hops were searched, it then settled, step by step, into any lower minimum that it reaches with its electrons kept, either over less than 0.2 eV or, if that minimum is no hop away, by a way no higher than its lowest hop. Values are for the settled form unless they say otherwise. Only forms with the H on metal were searched, and a hydroxyl beside trapped electrons may lie lower. Further electrons count as the defect's if a metal within 4.2 Å of the H has a good share of them, so their trap may be a new bond beside it. Some starts at −1 moved metals or an O by 1 to 3 Å to make room for one, and how fast such a form arises is unknown. The learned potential followed up only the first round of those starts, and only where that gave a new or lower form. A formation energy has the Fermi level at the conduction edge, counts O from ½O₂ and H from ½H₂ at rest, and has Kumagai and Oba's correction for a charge's images. A level (q/q′) is the Fermi level at which those charges tie. Levels are counted from the same method's conduction edge in the perfect cell, with its atoms at rest, so a negative one is in the gap and a positive one in the band. That edge is at Γ, from a 2×2×2 mesh. Electrons that spread over more than a quarter of the atoms are the band's, and give no value. Atoms' shares and charges, lengths and harmonic wavenumbers are r²SCAN's. A free energy adds the ideal gas and three modes for each atom that comes or goes, and no other change in the film's vibrations or edges. To see whether the glass itself had relaxed, each full shell's form was undone, with any missing O put back in the best of up to 25 holes. A form one hop away wasn't, and may include such a gain. It's the end of one of the lowest few hops, and others may end lower. In, Ga and Zn count as bonded to O within 2.65, 2.35 and 2.5 Å, and to H within 2.45, 2.2 and 2.25. A bond to O is broken or made if it passes that by 0.15 Å on both sides. Coordinates are in Å from the O, the vacant site, the H or the middle of two H.", "film's_making": "The film is modelled by 7 cubic, periodic and stoichiometric cells of 162 atoms, with no surface and no hydrogen of their own. A learned potential cooled each from a melt, at 10 K/ps from 1,900 to 700 K, at no pressure. 3 more of this film's cells were dropped for beginning to crystallise. r²SCAN relaxed the cells to zero pressure, though a cube keeps a shear stress of about 1 GPa, and aged them: it put a vacancy (neutral, and +2) or a proton at each O, or a hydride beside each metal atom, relaxed, undid that and relaxed again, and kept any form that was over 0.04 eV lower with no O–O or metal–metal bond. A wider search can still find lower ones. A sputtered or ALD film isn't made so, and its structure may differ.", "known_errors": "At 34 sites r²SCAN's search was repeated with twice the effort and another seed. Of their 60 forms, 49 kept their energy within 0.05 eV. Seven came out lower, by up to 0.4 eV (about 30% of r²SCAN's gap), and four higher, by up to 0.75. Forms in five compositions were relaxed again in cells eight times as large, in r²SCAN at the lower cutoff and with no new search. Some bare vacancies then gave their electrons to the band, and fell by 0.4 to 1.5 eV (30% of r²SCAN's gap or more), so the small cell can hold forms that a film wouldn't. They were all three neutral ones whose filled level lay within 0.3 eV of the conduction edge, three of 13 from there to 0.7, and seven of nine at +1 within 0.6, but none of 13 deeper forms. With electrons kept at the defect, 39 levels moved by 0.05 eV (root mean square; 4% of that gap), and 81 formation energies by 0.06, but 20 others, in which more than five atoms move over 0.5 Å, by 0.18 (15%). At the same structures, 16 r²SCAN levels differed in VASP by 0.04 eV, and 40 formation energies by 0.07 (root mean squares; 3 and 5% of the gap). From each method's conduction edge, 29 levels lay on average 0.57 eV higher in r²SCAN than in the RPA with G₀W₀'s edge, and 0.40 higher in HSE06 (19 and 14% of G₀W₀'s gap). DD-PBE0's and HISS's differed from the RPA's by 2 and 5% of it (root mean squares), though their gaps are 17% wider. Those tests were made before starts that rearrange the film were added at −1. With about twice the starts, that form's energy then stayed within 0.05 eV at 11 of 16 sites, fell at two, by up to 0.7 eV (about half of r²SCAN's gap), and rose at three, by up to 0.5. In cells eight times as large, 20 forms with two electrons trapped beside one H were relaxed again too. Five of the nine whose filled level lay over r²SCAN's conduction edge or within 0.3 eV of it gave them to the band, but none of 11 deeper ones. With their electrons kept, their levels moved by 0.05 eV (root mean square; 3% of r²SCAN's gap). ", "lab_check": "We found no measured thermodynamic level or formation energy of this defect in an amorphous film, so those and their trends with composition are unchecked. In crystalline ZnO, r²SCAN makes H on an O site a shallow donor, as is observed. Five of hydrogen's harmonic wavenumbers in crystalline ZnO and In₂O₃ were 5.3% from measured ones in r²SCAN (root mean square, with the stretches' anharmonicity taken out), which just misses our bar of 5%. This defect's two were 8% low and 5% high. HSE06's gap of amorphous InGaZnO₄ is 21% under measured ones, and DD-PBE0's and HISS's are 8 to 9% over.", "cell": {"atoms": "In24 Ga12 Zn36 O90", "side_Å": 12.63, "film's_density_g/cm³": 6.06}, "site": "cell 2, site 161 (InGa2Zn), an O that was chosen at random, apart from its cell's others", "that_O_in_the_perfect_film": {"its_metals_(and_how_many_O_each_has)": "Ga at 1.84 Å (4 O), Zn at 2.00 Å (5 O), Ga at 2.15 Å (5 O), In at 2.18 Å (5 O)", "Bader_charge_e": -1.32, "electron's_potential_energy_over_the_mean_at_O_eV": -0.37, "atoms_within_3.5_Å_xyz": "O 0.00 0.00 0.00; Ga -0.56 -1.66 -0.57; Zn -1.56 1.25 0.04; Ga 1.99 0.09 -0.80; In 0.70 -0.04 2.07; O 2.47 -0.40 0.88; O 1.19 -0.22 -2.45; O -1.19 1.02 2.25; O -1.65 -1.26 -2.04; O -1.04 2.18 -1.82; O 2.15 1.99 -0.76; O -1.75 -2.43 0.65; O 0.77 -2.76 -1.16; In -0.85 0.48 -3.01; O 0.69 -2.09 2.42; O -3.32 0.11 -0.05"}, "cell's_gap_eV": {"r²SCAN": 1.14, "HSE06": 2.24, "DD-PBE0": 3.03, "HISS": 3.15, "HSE06, relaxed": 2.3}, "calculated_static_permittivity_in_the_correction": 14.4, "charges": [{"charge": "+1", "starting_structures": "28", "hydrogen_is": "H on metal", "hydrogen": [{"nearest_O_Å": 2.397, "its_metals": "Ga at 1.58 Å (3 O), Zn at 2.05 Å (4 O)", "Bader_charge_e": -0.45}], "from_the_chosen_site_Å": 0.22, "film's_change": {"furthest_move": "O by 0.65 Å", "move_over_0.5_Å": "1 O", "bonds_broken": "1 Ga–O and 1 Zn–O", "bonds_made": "1 In–O"}, "atoms_within_3.5_Å_xyz": "H 0.00 0.00 0.00; Ga -0.42 -1.42 -0.57; Zn -1.46 1.43 0.12; O -0.99 0.85 2.01; Ga 2.24 0.25 -0.82; O 2.44 -0.24 0.90; In 0.94 -0.03 2.48; O 1.24 -0.03 -2.36; O -1.53 -1.06 -2.05; O -1.61 -2.25 0.61; O -0.86 2.19 -1.64; O 0.89 -2.54 -1.18; O 2.26 2.15 -0.71; O -3.22 0.31 -0.05; In -0.77 0.68 -3.08; O 0.83 -2.11 2.40", "H's_wavenumbers_cm⁻¹": [1776, 813, 710], "of_which_the_images'_correction_in_r²SCAN_eV": 0.08, "a_lower_form_one_hop_away": {"hop": "H moves among the metals", "barrier_in_r²SCAN_eV": 1.22}, "to_add_for_a_free_energy_eV": {"note": "Those two gases can't be in equilibrium together. In H₂, water sets a far lower potential for O, which wasn't calculated."}}, {"charge": "0", "starting_structures": "10, of which 5 gave electrons to the conduction band and 1 trapped their charge elsewhere in the film", "hydrogen_is": "H on metal", "hydrogen": [{"nearest_O_Å": 2.371, "its_metals": "Ga at 1.58 Å (3 O), Zn at 1.99 Å (4 O)", "Bader_charge_e": -0.45}], "trapped_electrons": {"of_the_highest_filled_level": "In with 4 O has 28% (and gains 0.43 e)"}, "from_the_chosen_site_Å": 0.24, "film's_change": {"furthest_move": "O by 2.62 Å", "move_over_0.5_Å": "10 O, 2 Zn and 2 In", "bonds_broken": "5 In–O, 1 Ga–O and 5 Zn–O", "bonds_made": "5 In–O and 4 Zn–O"}, "trapped_electrons'_Kohn–Sham_level_eV": {"r²SCAN": -0.03, "HSE06": -0.48, "DD-PBE0": -1.19, "HISS": -0.94, "HSE06, relaxed": -0.58}}, {"charge": "−1", "starting_structures": "123, of which 82 gave electrons to the conduction band, 3 trapped their charge elsewhere in the film, 3 went to another place or bonding and 2 were passed over, as undoing such a form left the glass itself lower", "hydrogen_is": "H on metal", "hydrogen": [{"nearest_O_Å": 2.366, "its_metals": "Ga at 1.58 Å (3 O), Zn at 2.03 Å (4 O)", "Bader_charge_e": -0.45}], "trapped_electrons": {"of_the_highest_filled_level": "In with 4 O has 26% (and gains 0.77 e), In with 4 O has 9% (and gains 0.24 e)"}, "from_the_chosen_site_Å": 0.26, "film's_change": {"furthest_move": "O by 2.72 Å", "move_over_0.5_Å": "9 O, 2 Zn and 2 In", "bonds_broken": "5 In–O, 1 Ga–O and 4 Zn–O", "bonds_made": "5 In–O and 3 Zn–O"}, "H's_wavenumbers_cm⁻¹": [1770, 837, 713], "trapped_electrons'_Kohn–Sham_level_eV": {"r²SCAN": -0.19, "HSE06": -0.72, "DD-PBE0": -1.44, "HISS": -1.17}, "of_which_the_images'_correction_in_r²SCAN_eV": 0.09, "to_add_for_a_free_energy_eV": {"note": "Those two gases can't be in equilibrium together. In H₂, water sets a far lower potential for O, which wasn't calculated."}}], "stable_charge_at_the_conduction_edge,_before_any_hop": {"r²SCAN": "+1", "HSE06": "+1", "DD-PBE0": "+1", "HISS": "+1"}, "those_methods_agree_on_it": true, "formation_energy_of_this_site's_vacancy_with_no_H,_before_any_settling_elsewhere,_by_charge_eV": {"+2": {"r²SCAN": 3.28, "HSE06": 3.5, "DD-PBE0": 4.21}, "0": {"r²SCAN": 3.93, "HSE06": 3.71, "DD-PBE0": 3.75, "HISS": 4.18, "HSE06, relaxed": 3.71}}, "energy_of_filling_it_from_H₂,_for_each_H,_with_electrons_at_the_conduction_edge_eV": {"from charge 0 to +1": {"HSE06": -0.6, "DD-PBE0": -0.29, "HISS": -0.51, "HSE06, relaxed": -0.57}, "from charge +2 to +1": {"r²SCAN": -0.21, "HSE06": -0.39, "DD-PBE0": -0.75, "HISS": -0.84}}, "notes": ["At charge 0, in r²SCAN, HSE06 and relaxed HSE06, the highest filled level lies over the conduction edge or within 0.6 eV of it, so in a larger cell the band may take its electrons.", "At charge −1, in r²SCAN, the highest filled level lies over the conduction edge or within 0.3 eV of it, so in a larger cell the band may take its electrons.", "At charge −1, relaxing in HSE06 led to another structure, with a move of 1.1 Å, so that has no value.", "At charge −1, a start whose charge was trapped further off, and so doesn't count as this defect's, lay 0.6 eV lower in the search.", "At charge −1, a start in which the vacancy or its H went to another place or bonding lay 0.4 eV lower in the search.", "At charge −1, the film doesn't go back once the defect is undone, but in r²SCAN stays 0.37 eV over where it began."], "note_on_the_runs": "A run of rough relaxations has up to four, with the time of all and the steps of the longest.", "run_times": ["rough r²SCAN relaxations of a search, in our DFT code, 13 runs (162 atoms): 32 to 301 s each on 8 vCPUs (AMD EPYC).", "relaxations with a learned potential, and not DFT, 2 runs (162 atoms): 6 to 8 s each on one shared H100.", "rough r²SCAN relaxations of a search, in our DFT code, 69 runs (162 atoms): 107 to 2,746 s each on 4 vCPUs (AMD EPYC, AMD EPYC 9755, Intel Xeon).", "r²SCAN relaxation and single point, in our DFT code, 6 runs (162 atoms): 145 to 1,137 s each on 8 vCPUs (AMD EPYC, AMD EPYC 9755, Intel Xeon).", "single points in HSE06, DD-PBE0, HISS, with the search for lower states, in our DFT code, 4 runs (162 atoms): 52 to 140 s each on one H100.", "HSE06 relaxation and single point, in our DFT code, 4 runs (162 atoms): 23 to 57 s each on one H100.", "r²SCAN force constants by finite differences, in our DFT code, 3 runs (162 atoms): 187 to 566 s each on 8 vCPUs (AMD EPYC, AMD EPYC 9755, Intel Xeon).", "the molecule O₂ in each method, in our DFT code (2 atoms): 46 s on one H200.", "the molecule H₂ in each method, in our DFT code (2 atoms): 46 s on one H200.", "single points in HSE06, DD-PBE0, HISS, with the search for lower states, in our DFT code (162 atoms): 574 s on 16 vCPUs (AMD EPYC).", "HSE06 relaxation and single point, in our DFT code (162 atoms): 355 s on 16 vCPUs (AMD EPYC).", "single points in r²SCAN, HSE06, DD-PBE0, HISS, with the search for lower states, in our DFT code (162 atoms): 3,157 s on 32 vCPUs (Intel Xeon).", "single points in HSE06, with the search for lower states, in our DFT code (162 atoms): 38 s on one H100."]}